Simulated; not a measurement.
{"formula": "La2Bi7O14", "space_group": "P1", "property": "refractive index and optical absorption", "method": {"name": "r²SCAN+rVV10 by independent particles, moved to HSE06's gap, without excitons, local fields, phonons or spin–orbit coupling", "program": "dft", "known_error": "We have no test on magnets, and in our tests on 54 other crystals with direct gaps over 1.2 eV, it missed the refractive index measured below the gap by 3% on average."}, "notes": ["The onsets share the error of HSE06's gap. We have no test on such magnets, and in our tests on 44 magnetic insulators of 3d metals HSE06 missed the measured gap by 0.7 eV on average.", "The remaining notes are on the crystal's structure and ground state.", "r²SCAN+rVV10 can choose the wrong magnetic order, or give one to a crystal that really has none."], "caution": "Some of these results are doubtful; see the notes after them.", "values": {"refractive_index_at_long_wavelengths": 2.38, "electronic_permittivity": 5.66, "refractive_index_at_589_nm": 2.3, "refractive_index_at_589_nm_by_polarisation": {"at 53° from b": 2.21, "at 18° from c": 2.27, "at 28° from a": 2.42}, "birefringence_at_long_wavelengths": 0.277, "birefringence_at_589_nm": 0.213, "abbe_number": null, "onset_of_direct_absorption_at_1_per_μm_eV": 1.34, "onset_above_band_gap_eV": 0.16, "onset_of_direct_absorption_at_10_per_μm_eV": 1.34, "direct_absorption_at_589_nm_per_μm": 5.6, "efficiency_of_an_ideal_solar_cell_0.5_μm_thick_by_direct_absorption_percent": 24.9}, "structure": {"cell": {"a": 6.991, "b": 7.003, "c": 9.528, "alpha": 98.14, "beta": 97.1, "gamma": 118.37}, "sites": [["La", "1a", 0, 0, 0], ["La", "1a", 0.3297, 0.6495, 0.9676], ["Bi", "1a", 0.1827, 0.4372, 0.3202], ["Bi", "1a", 0.2766, 0.2545, 0.6631], ["Bi", "1a", 0.4603, 0.1234, 0.3092], ["Bi", "1a", 0.5619, 0.901, 0.6626], ["Bi", "1a", 0.644, 0.3038, 0.9704], ["Bi", "1a", 0.7642, 0.8433, 0.3219], ["Bi", "1a", 0.9031, 0.5342, 0.6608], ["O", "1a", 0.0814, 0.3807, 0.0972], ["O", "1a", 0.1127, 0.0725, 0.266], ["O", "1a", 0.414, 0.7833, 0.2824], ["O", "1a", 0.2279, 0.8013, 0.6282], ["O", "1a", 0.3083, 0.2509, 0.8859], ["O", "1a", 0.4031, 0.0524, 0.086], ["O", "1a", 0.5176, 0.4615, 0.3343], ["O", "1a", 0.5037, 0.597, 0.7375], ["O", "1a", 0.5985, 0.2487, 0.7244], ["O", "1a", 0.6445, 0.9938, 0.8941], ["O", "1a", 0.693, 0.7325, 0.0989], ["O", "1a", 0.7999, 0.1906, 0.3431], ["O", "1a", 1.0355, 0.3449, 0.7328], ["O", "1a", 1.0021, 0.6877, 0.8812]], "relaxed_in": "r²SCAN+rVV10", "starting_structure": "a calculated one from the Materials Project"}, "ground_state": {"method": "r²SCAN+rVV10", "program": "dft", "energy_above_hull_meV_per_atom": 69, "magnetic_order": "antiferromagnetic", "kind_of_order_is_decided_in_this_method": false}, "notes_on_the_results": {"notes": ["Every transition is moved up by 0.68 eV, which makes the least direct gap 1.34 eV, as in HSE06. The band gap in HSE06 is 1.19 eV, and without phonons nothing is absorbed between the two.", "The transition across r²SCAN+rVV10's least direct gap is weak: its Kane energy 2|p|²/m is 0.05 eV, as a mean over polarisations. No transition at that point up to 3.0 eV higher has a mean Kane energy of 1 eV. But absorption is strong just above that gap, so the transition across the least direct gap doesn't describe the edge.", "Some polarisation reaches 1 per μm at 1.34 eV, and at 1.70 eV all of them do, a spread of 0.36 eV. The first polarisation lies at 9° from b and the last at 9° from c, 76° apart. In between, the strongest absorption falls back to 0.02 per μm, at 1.52 eV.", "Up to 8 eV, the mean ε₂, smoothed by 0.1 eV, has peaks of 1.8 at 1.8 eV, 1.0 at 2.9 eV and 6.7 at 7.1 eV.", "Light of 589 nm lies above the direct gap, so the index there is the real part of a complex one, which we haven't tested and which can change fast with the wavelength. The mean index rises by 0.1374 from 656 to 486 nm, for an Abbe number of 9.4, which doesn't count, since the crystal absorbs at or near those wavelengths.", "Sunlight (AM1.5G) offers 40.7 mA/cm² above the band gap of 1.19 eV, of which a film 500 nm thick on a mirror, with no reflection at its front, absorbs 30.7 by direct transitions. With only the radiative loss of a perfect absorber with that gap, a film's efficiency would be 24.9%. That is as uncertain as the absorption near the edge.", "The shift exceeds the gap that it corrects, so the strength of the absorption near the edge is uncertain. Where that absorption is strong, the index is uncertain too, even at long wavelengths. In a magnet one shift for all transitions is crude, and those within an ion's own shell, which colour many such crystals, are missing. Local fields would lower the index and the absorption most for light polarised perpendicular to its layers. In our tests on four layered semiconductors, that index less the one within the layers was 0.2 to 0.6 too high, so a large birefringence may be half the real one, and a small one many times too small or of the wrong sign. If p, d or f levels of Bi form a band edge, spin–orbit coupling mixes them, which can brighten a weak or forbidden transition, though not one that parity forbids, and can shrink the spread between polarisations. r²SCAN+rVV10 misplaces the f levels of La, so the transitions from or to them are unreliable.", "The remaining notes are on the crystal's structure and ground state.", "The crystal's relaxation moved far from the starting structure.", "The magnetic order is undecided, since the lowest states are too close to rank with confidence.", "The ground state's band edges weren't searched for again with spin–orbit coupling, so its gap with that may be too wide.", "Where a spin is spread over several atoms, as here, the gap in r²SCAN+rVV10 was typically about half of HSE06's in our tests."]}, "run_times": {"this_property": ["HSE06 single point with band energies (46 atoms, 12 k-points, bands at 6 k-points, spin-polarised): 3.8 min on 32 vCPUs (AMD EPYC).", "r²SCAN+rVV10 single point with independent-particle optics (46 atoms, 60 k-points, 30-point k-mesh for the optics, 417 bands, k·p interpolation between the k-points, spin-polarised): 6.2 min on 16 vCPUs (AMD EPYC).", "r²SCAN+rVV10 single point with independent-particle optics (46 atoms, 60 k-points, 1 k-point for the optics, 109 empty bands, spin-polarised): 9.3 min on 16 vCPUs (AMD EPYC).", "Together these used 6.2 vCPU-hours."]}}